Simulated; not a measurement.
{"formula": "AgMn2InTe4", "space_group": "I-42m", "property": "band gap and magnetic moments under pressure", "method": {"name": "r²SCAN+rVV10, from cells of slightly less and more volume with the shape and atoms relaxed, at 0 K", "program": "dft", "known_error": "In our tests of r²SCAN on nine mostly stiff crystals without moments, the gap's dE/d ln V was on average 1.0 eV from the measured one and its dE/dP 7 meV per GPa, though a soft crystal's error per GPa can be many times that, and those tests say nothing of a magnet's slopes."}, "notes": ["The slopes leave out spin–orbit coupling, which can change them.", "The remaining notes are on the crystal's structure and ground state.", "Without a U, the gap in r²SCAN+rVV10 of a compound with moments on an open d shell can be several times too narrow.", "With spin–orbit coupling a gap in r²SCAN+rVV10 is usually too narrow, so it needn't be nearer the real one than the gap without.", "r²SCAN+rVV10 can choose the wrong magnetic order, or give one to a crystal that really has none."], "caution": "Some of these results are doubtful; see the notes after them.", "structure": {"cell": {"a": 6.384, "c": 12.572}, "sites": [["Ag", "2a", 0, 0, 0], ["Mn", "4d", 0, 0.5, 0.25], ["In", "2b", 0, 0, 0.5], ["Te", "8i", 0.2485, 0.2485, 0.1302]], "relaxed_in": "r²SCAN+rVV10", "starting_structure": "a calculated one from the Materials Project"}, "values": {"gap_slope_with_pressure_meV_per_GPa": -17.5, "gap_slope_with_log_volume_eV": 0.76, "least_direct_gap_slope_with_log_volume_eV": null, "log_moment_slope_with_log_volume": 0.22, "hydrostatic_bulk_modulus_GPa": 43.2}, "ground_state": {"method": "r²SCAN+rVV10", "program": "dft", "energy_above_hull_meV_per_atom": 14, "band_gap_eV": 1.48, "band_gap_with_spin_orbit_eV": 1.32, "magnetic_order": "antiferromagnetic"}, "notes_on_the_results": {"notes": ["With 2% less and more volume (steps of 0.02 in ln V), and the shape and atoms relaxed, in the same magnetic order, the pressure changes by +0.90 and −0.83 GPa, which is a bulk modulus of 43.2 GPa. Each 1% of volume changes a by 0.32% and c by 0.36%.", "The r²SCAN+rVV10 gap changes by −17 meV when squeezed and by +13 meV when stretched, so dE/d ln V is 0.76 eV and dE/dP is −17.5 meV per GPa.", "The least direct gap changes by +34 meV when squeezed and by −42 meV when stretched. Those make no single slope. The squeezed side alone gives a dE/d ln V of −1.69 eV and the stretched side −2.10, and neither counts as a result.", "The integral of the spin density's size, which is 1.19 μB per atom, changes by −0.46% when squeezed and by +0.43% when stretched, so d ln m/d ln V is 0.22.", "A slope of under 1 eV in the volume is within the method's error, so even its sign is unsure."]}, "run_times": {"this_property": ["r²SCAN+rVV10 relaxation in a fixed cell, 5 runs (8 atoms, 147 k-points, spin-polarised): from 14 s (1 step) to 32 s (3 steps) on 16 vCPUs (AMD EPYC), summing to 1.8 min.", "r²SCAN+rVV10 single point with band energies, 3 runs (8 atoms, 147 k-points, bands at 38 k-points, spin-polarised): 14 to 19 s each on 16 vCPUs (AMD EPYC), summing to 50 s.", "Together these used 42 vCPU-minutes."]}}